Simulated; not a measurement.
{"formula": "CrGeTe3", "space_group": "R-3", "property": "phonon spectrum", "method": {"name": "harmonic phonons by finite displacements in r²SCAN+rVV10", "program": "The DFT code for the forces and phonopy 4.13 for the interpolation, with our own scripts for the force constants and sums", "known_error": "In our tests of r²SCAN on magnetic insulators, mostly with a U, the highest optical frequency at Γ, without any longitudinal shift, was typically 1% from the measured one and at worst 35% (17 crystals), and the entropy, which lacks the spins' part, up to 22% too low (4)."}, "notes": ["The force constants are from frozen waves at 4 distinct wavevectors, on a superlattice that is at least 13 Å across.", "The sums over the modes are given whether or not the crystal survives to each temperature, and leave out anharmonicity, thermal expansion and the spins' part.", "An instability between the calculated wavevectors could be missed, as could a weak one to a uniform strain.", "The Debye temperature is that of a Debye spectrum with the same mean frequency, and can lie far from the usual one, which rests on the sound waves.", "The dispersion's lines are in the reciprocal axes of the conventional cell, and run from Γ up to the wave that doubles the primitive cell. A point with * is interpolated, which is least sure for the lowest branches, and can make a real mode imaginary. Without the LO–TO splitting, its longitudinal modes may be too low at ζ = 0, and any interpolated point is less sure.", "Wavevectors q are in the reciprocal axes of the conventional cell.", "The values leave out spin–orbit coupling.", "The remaining notes are on the crystal's structure and ground state.", "Without a U, the gap in r²SCAN+rVV10 of a compound with moments on an open d shell can be several times too narrow.", "With spin–orbit coupling a gap in r²SCAN+rVV10 is usually too narrow, so it needn't be nearer the real one than the gap without.", "r²SCAN+rVV10 can choose the wrong magnetic order, or give one to a crystal that really has none."], "caution": "Some of these results are doubtful; see the notes after them.", "values": {"has_imaginary_modes": false, "highest_frequency_cm-1": 295, "optical_frequencies_at_gamma_cm-1": [69, 79, 81, 81, 88, 88, 90, 90, 105, 105, 109, 112, 112, 113, 138, 148, 212, 212, 212, 217, 217, 232, 232, 239, 240, 240, 294], "frequencies_at_zone_boundary_cm-1": {"q = (0, 0, 3/2)": [20, 20, 36, 67, 75, 79, 79, 84, 84, 90, 90, 106, 106, 106, 110, 113, 113, 139, 147, 212, 212, 212, 217, 217, 232, 232, 240, 240, 240, 295], "q = (1/2, 0, 1/2)": [46, 46, 61, 63, 68, 73, 78, 81, 89, 91, 92, 101, 104, 107, 108, 108, 114, 141, 155, 208, 208, 216, 216, 218, 220, 236, 238, 244, 246, 294], "q = (0, 1/2, 1)": [46, 48, 62, 66, 72, 73, 74, 80, 88, 89, 90, 99, 105, 107, 108, 110, 114, 141, 154, 208, 209, 215, 217, 218, 221, 236, 236, 243, 246, 294]}, "dispersion_cm-1": {"(ζ, 0, 0)": {"ζ = 0": [0, 0, 0, 69, 79, 81, 81, 87, 87, 90, 90, 105, 105, 109, 112, 112, 113, 138, 148, 212, 212, 212, 217, 217, 233, 233, 239, 240, 240, 294], "ζ = 3/4*": [30, 40, 51, 64, 68, 80, 84, 87, 87, 89, 92, 99, 99, 107, 108, 109, 117, 140, 152, 210, 210, 214, 216, 218, 227, 235, 237, 242, 243, 294], "ζ = 3/2": [46, 48, 62, 66, 72, 73, 74, 80, 88, 89, 90, 99, 105, 107, 108, 110, 114, 141, 154, 208, 209, 215, 217, 218, 221, 236, 236, 243, 246, 294]}, "(ζ, ζ, 0)": {"ζ = 0": [0, 0, 0, 69, 79, 81, 81, 87, 87, 90, 90, 105, 105, 109, 112, 112, 113, 138, 148, 212, 212, 212, 217, 217, 233, 233, 239, 240, 240, 294], "ζ = 1/3*": [51, 55, 57, 60, 62, 68, 82, 85, 87, 88, 89, 103, 104, 108, 111, 112, 114, 138, 154, 207, 210, 210, 216, 217, 224, 235, 236, 246, 246, 294], "ζ = 1/2": [46, 48, 62, 66, 72, 73, 74, 80, 88, 89, 90, 99, 105, 107, 108, 110, 114, 141, 154, 208, 209, 215, 217, 218, 221, 236, 236, 243, 246, 294]}, "(0, 0, ζ)": {"ζ = 0": [0, 0, 0, 69, 79, 81, 81, 87, 87, 90, 90, 105, 105, 109, 112, 112, 113, 138, 148, 212, 212, 212, 217, 217, 233, 233, 239, 240, 240, 294], "ζ = 3/4*": [14, 14, 25, 68, 77, 80, 80, 86, 86, 90, 90, 105, 105, 109, 110, 113, 113, 138, 147, 212, 212, 212, 217, 217, 232, 232, 239, 240, 240, 294], "ζ = 3/2": [20, 20, 36, 67, 75, 79, 79, 84, 84, 90, 90, 106, 106, 106, 110, 113, 113, 139, 147, 212, 212, 212, 217, 217, 232, 232, 240, 240, 240, 295]}}, "density_of_states": {"bin_width_cm-1": 20, "percent_of_modes": [0, 3, 6, 11, 17, 19, 1, 5, 0, 0, 17, 10, 7, 0, 3]}, "mean_frequency_cm-1": 142, "mean_frequency_by_element_cm-1": {"Cr": 199, "Ge": 191, "Te": 106}, "debye_temperature_of_the_mean_frequency_K": 272, "widest_gap_cm-1": 52, "branch_groups": [{"branches": 17, "range_cm-1": [0, 117], "kinetic_energy_percent": {"Te": 85, "Ge": 11}}, {"branches": 2, "range_cm-1": [138, 155], "kinetic_energy_percent": {"Te": 86, "Ge": 13}}, {"branches": 10, "range_cm-1": [207, 246], "kinetic_energy_percent": {"Cr": 52, "Ge": 29, "Te": 18}}, {"branches": 1, "range_cm-1": [294, 295], "kinetic_energy_percent": {"Ge": 97}}], "zero_point_energy_meV_per_atom": 26.4, "vibrational_free_energy_meV_per_atom": {"50 K": 25, "100 K": 20, "200 K": -4, "298 K": -39, "600 K": -190, "1000 K": -450}, "vibrational_entropy_J_per_K_mol_atoms": {"50 K": 5.9, "100 K": 15.4, "200 K": 29.5, "298 K": 38.8, "600 K": 55.8, "1000 K": 68.4}, "isochoric_heat_capacity_J_per_K_mol_atoms": {"50 K": 9.9, "100 K": 17.6, "200 K": 22.5, "298 K": 23.8, "600 K": 24.6, "1000 K": 24.8}, "isochoric_specific_heat_at_298_K_J_per_g_K": 0.234, "mean_on_site_force_constant_N_per_m": {"Cr": 129, "Ge": 187, "Te": 104}, "rms_displacement_along_one_axis_at_298_K_Å": {"Cr": 0.102, "Ge": 0.109, "Te": 0.106}, "rms_displacement_along_one_axis_at_0_K_Å": {"Cr": 0.045, "Ge": 0.043, "Te": 0.039}, "rms_displacement_by_axis_at_298_K_Å": {"Cr": {"c": 0.123, "perpendicular to c": 0.089}, "Ge": {"c": 0.135, "perpendicular to c": 0.094}, "Te": {"c": 0.123, "perpendicular to c": 0.097}}}, "measured": ["The measured highest Raman-active phonon that isn't an LO mode is 297 cm⁻¹, at 8 K, by Raman spectroscopy, on a single crystal (Tian et al., arXiv:1410.1898, 2014).", "A measured frequency includes anharmonicity, which a harmonic one leaves out, and a mode that the measurement doesn't see can lie higher.", "Measured: Debye temperature 198 K (layered rhombohedral, single crystal, calorimetric, specific heat).", "Measured: highest zone-centre phonon 297.4 cm⁻¹ (layered rhombohedral R-3, single crystal, 8 K, polarized Raman)."], "structure": {"cell": {"a": 6.875, "c": 20.768}, "sites": [["Cr", "6c", 0, 0, 0.1658], ["Ge", "6c", 0, 0, 0.4427], ["Te", "18f", -0.0029, 0.3671, 0.583]], "relaxed_in": "r²SCAN+rVV10", "starting_structure": "a measured one from the Crystallography Open Database"}, "ground_state": {"method": "r²SCAN+rVV10", "program": "dft", "energy_above_hull_meV_per_atom": 0, "magnetic_order": "ferromagnetic"}, "notes_on_the_results": {"notes": ["No Born charges could be had, so the LO–TO splitting is left out near Γ, and the top of each band of modes may be too low. So may the highest frequency, and any gap between the bands may be too wide or not be real.", "The zone's boundary is listed only where a wave doubles the cell. The softest mode there has 75% of its kinetic energy on Te, 14% on Ge and 11% on Cr, and moves the atoms mostly perpendicular to c.", "The forces are those of its calculated ferromagnetic order at 0 K."]}, "run_times": {"this_property": ["r²SCAN+rVV10 single point, 48 runs (spin-polarised): from 15 s (10 atoms, 200 k-points) to 4.2 min (20 atoms, 100 k-points) on 16 vCPUs, summing to 1.8 h.", "PBEsol+U single point, 13 runs (10 atoms, spin-polarised): from 6 s (25 k-points, light settings) to 38 s (50 k-points) on 4 vCPUs (AMD EPYC), summing to 3.8 min.", "PBEsol+U search for the lowest filling of the orbitals, 2 runs (10 atoms, 16 k-points, spin-polarised, light settings): 4 to 95 s each on 4 vCPUs (AMD EPYC).", "PBEsol+U relaxation, 2 runs (10 atoms, spin-polarised): 10 s (196 k-points, 2 steps) and 14 s (81 k-points, 7 steps) on 16 vCPUs (AMD EPYC).", "PBEsol+U single point with band energies, 3 runs (10 atoms, 196 k-points, spin-polarised): from 9 s (bands at 43 k-points) to 20 s (bands at 92 k-points) on 16 vCPUs (AMD EPYC), summing to 38 s.", "PBEsol+U single point with band energies (10 atoms, 196 k-points, bands at 15 k-points, spin-polarised): 23 s on 4 vCPUs (AMD EPYC).", "phonopy, phonon spectrum and thermal properties from given force constants (10 atoms): 1 s on 4 vCPUs (Intel Xeon).", "phonopy, phonon density of states from given force constants (10 atoms): 1 s on 4 vCPUs (Intel Xeon).", "phonopy, phonon dispersion from given force constants (10 atoms): 1 s on 4 vCPUs (Intel Xeon).", "Together these used 29 vCPU-hours."]}}